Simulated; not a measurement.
{"formula": "Sr2PdPtSn4", "space_group": "Amm2", "property": "relaxed structure and formation energy", "method": {"name": "r²SCAN", "program": "dft", "known_error": "On alloys and other crystals with few anions or none in our tests, it missed measured formation enthalpies by 0.05 eV per atom and volumes by 1.5% on average. Its competing phases and elements may have used any of our builds. Put on one zero, their energies agreed within 0.13 meV per atom in nine of ten, but about one magnetic run in fifty ended in another state."}, "notes": ["A learned potential took the relaxation's first steps, and DFT finished it. No distortion of lower symmetry was looked for, except any that an order of spins or orbitals brings, so the crystal may be unstable against one.", "The values with spin–orbit coupling rest on a further run, with no atom moved. All the others leave it out.", "The hull is built from a list of measured and predicted phases of these elements, in the same method. Most of those were relaxed by a learned potential and then loosely by DFT, which in a few left the potential's cell as it was.", "In our tests the cohesive energies of 22 transition metals missed by 0.4 eV per atom on average, and a compound carries its elements' errors in proportion.", "The states at the Fermi level are averaged over about 0.1 eV.", "A label such as Sr1 counts that element's sites, in the structure's order.", "The formation energy is relative to fcc Sr (ferromagnetic in r²SCAN, unlike the real metal; the moments lower that metal by about 8 meV per Sr atom), fcc Pd (ferromagnetic in r²SCAN, unlike the real metal; the moments lower that metal by about 10 meV per Pd atom), fcc Pt and grey Sn.", "Our list of phases has no other structure of this formula, so none was compared.", "r²SCAN puts grey tin, the reference for Sn, about 0.1 eV per atom too far below white tin, the metal (against the real difference in Mehl et al., arXiv:2010.07168). So a metal's formation energy can be about 0.1 eV too high for each Sn atom, as our fit to measured intermetallics also finds, with a wide scatter. That changes its energy above the hull only where elemental Sn is a competing phase."], "values": {"formation_energy_eV_per_atom": -0.744, "energy_above_hull_meV_per_atom": 17, "cohesive_energy_eV_per_atom": 4.05, "band_gap_eV": 0.0, "states_at_fermi_level_per_eV_per_atom": 0.32, "unenhanced_sommerfeld_coefficient_mJ_per_K2_per_mol_of_atoms": 0.74, "density_g_per_cm3": 7.79, "volume_Å3_per_atom": 25.34, "magnetic_order": "none", "formation_energy_with_spin_orbit_eV_per_atom": -0.736, "band_gap_with_spin_orbit_eV": 0.0, "states_at_fermi_level_with_spin_orbit_per_eV_per_atom": 0.32, "dimensions_of_bonding": 3, "is_polar": true, "nearest_neighbours_Å": {"Pt–Sn": 2.77, "Pd–Sn": 2.78, "Sr–Pd": 3.25, "Sr–Pt": 3.25}, "neighbours": {"Sr1": "3 Pd (1 at 3.25 and 2 at 3.52 Å), 10 Sn (4 at 3.38, 4 at 3.72 and 2 at 3.75 Å) and 2 Sr at 4.10 Å", "Sr2": "3 Pt (1 at 3.25 and 2 at 3.52 Å), 10 Sn (4 at 3.37, 2 at 3.72 and 4 at 3.74 Å) and 2 Sr at 4.10 Å", "Pd": "6 Sn (4 at 2.78 and 2 at 2.79 Å) and 3 Sr (1 at 3.25 and 2 at 3.52 Å)", "Pt": "6 Sn (4 at 2.77 and 2 at 2.82 Å) and 3 Sr (1 at 3.25 and 2 at 3.52 Å)", "Sn1": "2 Pd at 2.78 Å, 1 Pt at 2.82 Å, 3 Sn (1 at 3.07 and 2 at 3.28 Å) and 5 Sr (2 at 3.37, 2 at 3.72 and 1 at 3.75 Å)", "Sn2": "2 Pt at 2.77 Å, 1 Pd at 2.79 Å, 3 Sn (1 at 3.08 and 2 at 3.28 Å) and 5 Sr (2 at 3.38, 1 at 3.72 and 2 at 3.74 Å)"}, "lowest_mixture_of_other_formulas": [{"formula": "SrPdSn2", "space_group": "Cmcm", "share_of_atoms": 0.5, "formation_energy_eV_per_atom": -0.716, "structure_is_by_analogy": true}, {"formula": "SrPtSn2", "space_group": "Cmcm", "share_of_atoms": 0.5, "formation_energy_eV_per_atom": -0.806, "structure_is_by_analogy": true}], "energy_above_that_mixture_meV_per_atom": 17}, "structure": {"cell": {"a": 7.649, "b": 4.427, "c": 11.971}, "sites": [["Sr", "2a", 0, 0, 0], ["Sr", "2b", 0.5, 0, 0.1229], ["Pd", "2a", 0, 0, 0.2718], ["Pt", "2b", 0.5, 0, 0.8515], ["Sn", "4c", 0.2008, 0, 0.7143], ["Sn", "4c", 0.2989, 0, 0.4061]], "relaxed_in": "r²SCAN", "before_relaxation": {"source": "a calculated one from the Open Quantum Materials Database", "space_group": "Amm2", "cell": {"a": 7.731, "b": 4.488, "c": 11.738}, "sites": [["Sr", "2a", 0, 0, 0], ["Sr", "2b", 0.5, 0, 0.1323], ["Pd", "2a", 0, 0, 0.2748], ["Pt", "2b", 0.5, 0, 0.8579], ["Sn", "4c", 0.2009, 0, 0.7139], ["Sn", "4c", 0.2993, 0, 0.416]]}}, "notes_on_the_results": {"notes": ["No moments survive from a start with parallel spins."]}, "run_times": {"relaxation_and_ground_state": ["The learned potential PET-MAD, first guess at the structure, which DFT may not use (8 atoms): 13 s on 4 vCPUs (AMD EPYC).", "r²SCAN single point, 4 runs (8 atoms): from 13 s (48 k-points, spin-polarised) to 34 s (540 k-points) on 4 vCPUs (AMD EPYC), summing to 84 s.", "r²SCAN relaxation, 2 runs (8 atoms): 19 s (225 k-points, 6 steps) and 24 s (540 k-points, 5 steps) on 16 vCPUs (AMD EPYC).", "r²SCAN single point with band energies (8 atoms, 240 k-points, bands at 208 k-points): 15 s on 16 vCPUs (AMD EPYC).", "r²SCAN single point with density of states (8 atoms, 96 k-points, 768-point k-mesh for the density of states): 40 s on 4 vCPUs (AMD EPYC).", "r²SCAN+SOC single point with density of states (8 atoms, 96 k-points, 768-point k-mesh for the density of states): 34 s on 16 vCPUs (AMD EPYC).", "Together these used 34 vCPU-minutes."]}}